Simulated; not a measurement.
{"formula": "BiScTeO6", "space_group": "P-31c", "property": "lattice thermal conductivity", "of": {"temperature_K": 300}, "method": {"name": "the phonons' Boltzmann equation with three-phonon, four-phonon and isotope scattering, and wave-like tunnelling between branches, on forces from r²SCAN", "program": "The DFT code, phono3py 4.13 and FourPhonon 1.3, with our own scripts for the force constants", "known_error": "In our test of r²SCAN near 300 K on 44 crystals that are bonded in three dimensions, it lay typically 13% above single crystals' measured values and 50% above polycrystals', and one in ten was off by a factor of 2."}, "notes": ["The crystal is taken as perfectly ordered, and any mixing of its elements on one kind of site, as in a solid solution, would usually lower the conductivity, and greatly if their masses differ widely.", "The conductivity is a mean over directions, for the perfect lattice as it is at 0 K, whether or not that survives to this temperature.", "The force constants were fitted to the forces in 78 randomly displaced supercells, with Born charges found by perturbation theory with r²SCAN.", "The strongest bonds set the cubic forces' share, which says little of a loosely held atom.", "The carriers' medians are weighted by the heat that each mode carries, and that of the free path needn't be the product of the other two. These medians follow whichever modes still carry the heat, so more scattering can raise them.", "Branches are counted from the lowest at each wavevector.", "The phonons' mesh has 405 wavevectors, and a listed mode's share of the heat is that of all its equivalent wavevectors together. The modes nearest Γ also stand for the longer waves that the mesh misses, so their shares, and those of the lowest frequencies, depend on the mesh.", "Tunnelling between branches is in the conductivity, and is left out of the shares of the heat and of the medians.", "Wavevectors q are in the reciprocal axes of the conventional cell.", "The vibrations are calculated without spin–orbit coupling, which can shift them with such heavy atoms.", "The remaining notes are on the crystal's structure and ground state.", "With spin–orbit coupling a gap in r²SCAN is usually too narrow, so it needn't be nearer the real one than the gap without."], "structure": {"cell": {"a": 5.357, "c": 9.79}, "sites": [["Bi", "2b", 0, 0, 0], ["Sc", "2c", "1/3", "2/3", 0.25], ["Te", "2d", "2/3", "1/3", 0.25], ["O", "12i", 0.0244, 0.3778, 0.6401]], "relaxed_in": "r²SCAN", "starting_structure": "a calculated one from the Alexandria database"}, "values": {"conductivity_W_per_m_K": 3.6, "conductivity_by_axis_W_per_m_K": {"a": 3.7, "b": 3.7, "c": 3.3}, "isotopically_pure_conductivity_W_per_m_K": 3.6, "conductivity_in_100_nm_grains_W_per_m_K": 2.8, "conductivity_by_axis_within_one_100_nm_grain_W_per_m_K": {"a": 2.9, "b": 2.9, "c": 2.7}, "frequency_below_which_heat_is_carried_in_100_nm_grains_cm-1": {"50%": 76, "90%": 350}, "percent_of_heat_by_the_lowest_three_branches_in_100_nm_grains": 46, "lattice_thermal_diffusivity_mm2_per_s": 1.5, "isochoric_heat_capacity_MJ_per_m3_K": 2.35, "heat_carriers": {"median_free_path_nm": 15, "median_speed_km_per_s": 2.3, "median_lifetime_ps": 6.9, "percent_of_heat_capacity_that_carries_half_the_heat": 1.4}, "frequency_below_which_heat_is_carried_cm-1": {"50%": 58, "90%": 318}, "percent_of_heat_by_frequency_cm-1": {"0 to 50": 42, "50 to 100": 27, "100 to 150": 8, "150 to 200": 4, "200 to 250": 4, "250 to 300": 2, "300 to 350": 5, "350 to 400": 0, "400 to 450": 2, "450 to 500": 1, "over 500": 4}, "percent_of_heat_by_branch": {"1": 25, "2": 16, "3": 15, "4": 2, "5": 6, "6": 2, "7 to 54": 34}, "modes_that_carry_the_most_heat": [{"branch": 1, "at": "q = (1/9, 0, 1/5)", "equivalent_wavevectors": 12, "frequency_cm-1": 29, "speed_km_per_s": 2.6, "lifetime_ps": 42, "percent_of_heat": 7.1}, {"branch": 3, "at": "q = (1/9, 0, 0)", "equivalent_wavevectors": 6, "frequency_cm-1": 49, "speed_km_per_s": 5.7, "lifetime_ps": 13, "percent_of_heat": 6.3}, {"branch": 1, "at": "q = (1/9, 0, 0)", "equivalent_wavevectors": 6, "frequency_cm-1": 22, "speed_km_per_s": 2.5, "lifetime_ps": 54, "percent_of_heat": 4.9}, {"branch": 2, "at": "q = (1/9, 0, 1/5)", "equivalent_wavevectors": 12, "frequency_cm-1": 32, "speed_km_per_s": 3.1, "lifetime_ps": 20, "percent_of_heat": 4.7}, {"branch": 3, "at": "q = (1/9, 0, 1/5)", "equivalent_wavevectors": 12, "frequency_cm-1": 58, "speed_km_per_s": 4.7, "lifetime_ps": 8.2, "percent_of_heat": 4.5}, {"branch": 2, "at": "q = (1/9, 0, 0)", "equivalent_wavevectors": 6, "frequency_cm-1": 28, "speed_km_per_s": 3.2, "lifetime_ps": 16, "percent_of_heat": 2.5}, {"branch": 1, "at": "q = (1/9, 0, 2/5)", "equivalent_wavevectors": 12, "frequency_cm-1": 40, "speed_km_per_s": 2.3, "lifetime_ps": 23, "percent_of_heat": 2.4}, {"branch": 3, "at": "q = (0, 0, 1/5)", "equivalent_wavevectors": 2, "frequency_cm-1": 33, "speed_km_per_s": 4.7, "lifetime_ps": 21, "percent_of_heat": 2.1}], "heat_capacity_weighted_anharmonic_linewidth_percent_of_frequency": 1.9, "cubic_forces_at_classical_thermal_displacements_percent_of_harmonic": 14, "four_phonon_percent_of_heat_carrying_phonons_scattering": 8, "tunnelling_percent_of_conductivity": 11}, "ground_state": {"method": "r²SCAN", "program": "dft", "energy_above_hull_meV_per_atom": 24, "magnetic_order": "none"}, "notes_on_the_results": {"notes": ["The conductivity would be 9% higher without four-phonon scattering, and 1% lower in the relaxation-time approximation.", "Our own correction for the longest sound waves, which phono3py's mesh samples poorly, gives 12% of the conductivity.", "The grains' walls are taken to scatter every phonon. The conductivity in grains includes 0.39 W/(m K) of tunnelling, which was calculated again with the walls' scattering added to the modes' widths. The values by axis within one grain include tunnelling.", "Tunnelling isn't calculated again for the mean values without four-phonon scattering and with one isotope of each element, but is held at 0.39 W/(m K).", "By the fitted force constants, the lowest optical mode at Γ is 75 cm⁻¹, moving the atoms mostly perpendicular to c, with 98% of its kinetic energy on Bi; and the lowest mode of the waves that double the cell, at M, is 33 cm⁻¹, moving the atoms mostly perpendicular to c, with 65% of its kinetic energy on Bi, 15% on Sc and 14% on O. Under 40 cm⁻¹ the fit can be off by tens of cm⁻¹, and can hide a weak instability. A mode can be low because its atoms are heavy, so these shares needn't show which atom is held most loosely.", "A separate calculation of its harmonic spectrum, by frozen waves, found no imaginary mode at its own wavevectors.", "The remaining notes are on the crystal's structure and ground state.", "Without spin–orbit coupling, a wide gap in r²SCAN of an oxide of Bi is typically within about 10% of the measured edge of absorption."]}, "run_times": {"this_property": ["Drawing of randomly displaced supercells: 1 s on 4 vCPUs (AMD EPYC).", "r²SCAN single point, 76 runs: from 8 s (54 atoms, 2×2×2 k-mesh) to 25 s (90 atoms, 6 k-points) on 16 vCPUs, summing to 18 min.", "r²SCAN single point, 6 runs (54 atoms, 6 k-points): 24 to 27 s each on 4 vCPUs (AMD EPYC), summing to 2.6 min.", "r²SCAN DFPT permittivity and Born charges with their ground state (18 atoms, 75 k-points, further k-points of its own for the field's response): 22 s on 16 vCPUs (AMD EPYC).", "phono3py and FourPhonon, phonon Boltzmann transport with three-phonon scattering and randomly sampled four-phonon processes, after a fit of force constants to given forces (18 atoms, 405 three-phonon q-points): 4.5 min on 16 vCPUs (AMD EPYC).", "Together these used 6.2 vCPU-hours."]}}